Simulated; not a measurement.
{"formula": "YbClF", "space_group": "P4/nmm", "property": "spin–orbit splittings at the band edges", "method": {"name": "r²SCAN with spin–orbit coupling", "program": "dft", "known_error": "In our tests on 11 semiconductors with no atom heavier than tellurium, r²SCAN's split-off energies were typically 5% under the measured ones (in Carrier and Wei, arXiv:cond-mat/0403409), while its gaps are usually too narrow, and its spin splittings have had only one test against measurement (Sakano et al., arXiv:1205.3005)."}, "notes": ["The bands, and so the gap, were made self-consistent with spin–orbit coupling, with no atom moved.", "The crystal has an inversion, which with time reversal keeps every level twofold, so no band's spins are split.", "Coordinates of k are in the reciprocal axes of the conventional cell.", "The remaining notes are on the crystal's structure and ground state.", "r²SCAN binds trivalent Yb too weakly, by about 0.6 eV for each Yb atom beyond its usual error, and divalent YbCl₂ by 0.4, in our tests against measurement.", "r²SCAN puts ytterbium's filled 4f states too high, so the real gap may be much wider than r²SCAN's.", "With spin–orbit coupling a gap in r²SCAN is usually too narrow, so it needn't be nearer the real one than the gap without."], "structure": {"origin_choice": 2, "cell": {"a": 3.883, "c": 6.83}, "sites": [["Yb", "2c", 0.25, 0.25, 0.2045], ["Cl", "2c", 0.25, 0.25, 0.6445], ["F", "2a", 0.75, 0.25, 0]], "relaxed_in": "r²SCAN", "starting_structure": "a calculated one from the Materials Project"}, "values": {"r²SCAN_gap_without_the_coupling_eV": 0.96, "r²SCAN_gap_with_the_coupling_eV": 0.5, "valence_top_at": "near k = (0.5, 0.21, 0.5)", "conduction_bottom_at": "Γ", "valence_spin_splitting_meV": 0, "valence_spin_splitting_coefficient_α_eV_Å": 0, "conduction_spin_splitting_meV": 0, "conduction_spin_splitting_coefficient_α_eV_Å": 0}, "ground_state": {"method": "r²SCAN", "program": "dft", "energy_above_hull_meV_per_atom": 0, "magnetic_order": "none"}, "notes_on_the_results": {"notes": ["Without the coupling, neither edge is a threefold level that lies clear of the other bands, so no split-off energy is given."]}, "run_times": {"this_property": ["r²SCAN+SOC single point with band energies (6 atoms, 150 k-points, with a search for the band edges over many further k-points): 38 s on 16 vCPUs (Intel Xeon)."]}}